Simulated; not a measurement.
{"defect": "Mg in place of Ga", "passivant": "H", "place": "5.8 Å into the Al₀.₂₅Ga₀.₇₅N from interface 1, the metal face, (0001), of Al₀.₂₅Ga₀.₇₅N under Si₃N₄", "stack": "Si₃N₄ on the polar faces of Al₀.₂₅Ga₀.₇₅N", "series": ["H beside Mg on the Ga site of Al₀.₂₅Ga₀.₇₅N in a stack of Si₃N₄ on the polar faces of Al₀.₂₅Ga₀.₇₅N, by its depth at interface 1, the metal face, (0001), of Al₀.₂₅Ga₀.₇₅N under Si₃N₄"], "model": "The clean cell has 292 atoms and is 11.5 × 11.5 Å in the plane. It repeats 12 Å of Al₀.₂₅Ga₀.₇₅N and 11 Å of amorphous Si₃N₄, with no vacuum. In the plane the Al₀.₂₅Ga₀.₇₅N has r²SCAN's lattice constant of GaN (a = 3.184 Å). About a quarter of each plane's cations are Al, at random, but its band edges are an ordered alloy's. The film is one small network of about 3.0 g/cm³, which stands in for the glass. 10% of its atoms are H, which its band edges and permittivity leave out. Interface 1 has ten Ga–N and three Al–N bonds to the film. Interface 2 has seven N–Si bonds to the film, with three threefold N atoms left unbonded to it. Both faces' bonding was chosen by counting electrons, to fill every bond and to offset the crystal's polarisation. In r²SCAN the highest filled level, which lies mostly on N in the film, is 0.5 eV over the channel's valence edge. The cell has one twofold N atom, five fourfold N atoms and one fivefold Si atom. The cell has the bonds of a model of Si₃N₄ on the polar faces of GaN. That is one of 48 networks that were annealed by switching bonds under a model of springs, with 21 H atoms on chosen sorts of site. The learned potential PET-MAD relaxed the lowest, and r²SCAN chose among eight for a low energy, a clean gap, a small field in the channel and a usual density. The cell was aged until 47 anneals and pushes with PET-MAD proposed nothing that r²SCAN put 0.01 eV lower. r²SCAN then relaxed its atoms and its period. A real interface has many local structures, and this is only one.", "method": "Plane-wave PAW DFT in our DFT code, with waves that fade out about a cutoff of 510 eV and end at 561, the one k-point (¼, ¼, ¼) and 0.01 eV of Gaussian smearing. The meta-GGA r²SCAN and the screened hybrid HSE06 each relaxed all the atoms, at a fixed lattice. The learned potential PET-MAD, which knows no charge, relaxed 52 starts of the bare defect and 84 with the passivant, and proposed their forms. Rough neutral single points, and then the relaxed states' orbitals, suggested which charges could be stable with the Fermi level between about 0.0 and 4.0 eV on HSE06's scale below. No charge past ±4 was tried, nor past ±2 in a cell that differs from the clean one only by an O atom or an added H. r²SCAN relaxed the likeliest forms, and any that were built by rule, with the charge 0 or −1 when bare and 0 with the passivant. In each charge that the bare defect or the passivated one held, it also relaxed any new form among the lowest two that another learned potential found from those forms and 32 or more distortions. For the bare and the passivated defect that search had two rounds, whose starts and forms are counted together, repeats included. The second had more and other distortions, and handed up to twice as many forms to r²SCAN. HSE06 relaxed the lowest of them, and further starts. Each charge's lowest state was then solved again with a free spin and a search for lower electronic states. A charge counts only if it stays at the defect, and its periodic images are removed by this study's own solution of Komsa and Pasquarello's model for layered dielectrics. The single points are only of the charges that HSE06 holds. So small a cell can't show a shallow level. A layer's band edges are calculated apart, in the same functional on a k-mesh, and lined up by the potential at its inner atoms. They are the bulk material's, and lack a thin layer's confinement, though a monolayer's are those of the lone sheet. A crystal's have r²SCAN's shift from spin–orbit coupling, which nothing else has, and a glass's lie in the tails of its bands. No energy has vibrations or temperature.", "known_errors": "Against 10 measured activation energies of H₂'s reaction with dangling bonds and of the H's loss, with zero-point terms, HSE06 was 0.35 eV off on average (16% of their size). That missed our marks, but beat predicting no change between like cases. The others' mean misses were: HISS 0.36 eV (17%), r²SCAN 0.39 eV (18%). At the Si and Ge of a channel, its barriers counted from H₂ in the gas were on average 0.33 eV too low (21%), and its energies to free an H atom 0.48 eV too high (18%). Some of the measured barriers count from H₂ dissolved in the oxide, which could move that first error by 0.1 eV (6%) either way. Those are all in Si, SiGe, SiC or SiO₂, and no other material's, passivant's or step's energy was checked. r²SCAN's anharmonic X–H stretches were on average 2.6% from 12 measured ones, some of them on free surfaces. That failed our check, as it did no better between like cases than predicting no change. Against 10 measured levels of dangling bonds at Si and SiC under SiO₂, HSE06 was 0.58 eV off on average (28% of the gap). That failed our check, as it did no better between like cases than predicting no change. On Si its +1/0 levels were on average 0.31 eV too low (28%), and its 0/−1 levels 0.13 eV too high (12%). On SiC those of a C adatom over a second-layer C, which may not be the measured centre, were 2.01 eV too high (62%). On the hollow site, which was tried afterwards, its +1/0 level was 0.43 eV too low (13%), and its 0/−1 level 0.92 eV too high (28%). Against 46 measured levels of main-group defects in bulk crystals, placed in the middle of such stacks' channels, HSE06 gave a value for 43, and was 0.13 eV off on average (7% of the gap). That missed our marks, but beat predicting no change between like cases. Against 24 measured levels of transition metals placed likewise, HSE06 was 0.18 eV off on average (13% of the gap). That passed our check. Against 9 measured levels in insulators, which are less surely assigned, HSE06 gave a value for 7, and was 0.54 eV off on average (8% of the insulator's calculated gap), mostly too low. That missed our marks, but beat predicting no change between like cases. Against 36 measured valence offsets at insulators, HSE06 was 0.73 eV off on average (36% of their size), mostly too low. That missed our marks, but beat predicting no change between like cases. HSE06's isotropic hyperfine couplings were a median of 22% from 9 measured ones. That missed our marks, but beat predicting no change between like cases. This stack's HSE06 barrier for holes from Al₀.₂₅Ga₀.₇₅N into amorphous Si₃N₄, at its (0001) face, is 0.83 eV (19% of the latter layer's calculated gap) under one laboratory's measurement. This stack's HSE06 barrier for electrons from Al₀.₂₅Ga₀.₇₅N into amorphous Si₃N₄, at its (0001) face, is 0.70 eV (94%) over one laboratory's measurement. At the nitride's K centre (a dangling bond on Si with three N behind it), HSE06 had the neutral's spin on that Si, as measured, at 6 of 6 sites, and the measured negative U at 2 of 6 sites (with no value at 1). The mean of its two levels was 1.22 eV too low (27% of the gap). This is no independent check. A 4×4 k-mesh moved r²SCAN's formation energies of seven defects by up to 0.03 eV (about 1%) in a stack on Si that is 12 Å wide, and a Si vacancy's by 0.18 eV (about 5%) in one of 11 Å. The search for forms had one round unless the method says two, and it can miss a lower one, above all in a glass. After one round, a harder search put some charge over 0.1 eV lower in r²SCAN in 18 of 70 random defects, by 0.55 eV on average (19% of those formation energies) and up to 1.3. After two, a third round did so in 8 of 50 others, by 0.47 eV on average (23% of those formation energies) and up to 1.0. A state with fewer than two unpaired electrons had our DFT code's light search for lower electronic states, and its standard one lowered none of 180 such states. In 139 defects, VASP's r²SCAN levels on the same structures differed by 0.02 eV on average (0.8% of the first layer's HSE06 gap). In 73 cases drawn at random, a wider search from another seed found a passivated form over 0.1 eV lower in r²SCAN for 21, by up to 3.44 eV (74% of its binding energy). In 69 cases, VASP's r²SCAN binding energy on the same structures differed by 0.03 eV on average (0.5%).", "notes": ["The lone interstitial: In HSE06's charge +1 it brings the new bonds N5–Al50 and N65–H293. In HSE06's charge −1 it brings the new bonds Al50–H293, Al51–H293 and Al56–H293.", "In HSE06 the valence band of amorphous Si₃N₄ reaches into the gap of Al₀.₂₅Ga₀.₇₅N, to 0.83 eV, so a level or a Fermi level under that lies in that band.", "Bare: None of the other charges that were tried gave HSE06 a deep level in that range. This cell can't show a shallow level.", "With the passivant: No other charge was run, as no form had an orbital at the defect that could take one in that range. This cell can't show a shallow level."], "conventions": "Edges, levels and orbitals count from each functional's own valence edge of Al₀.₂₅Ga₀.₇₅N, where that layer comes nearest to the bare defect, though a lone interstitial inside that layer counts from the edge at its own place. A built-in field makes that edge vary with depth, which moves any energy that changes the charge. A binding energy is what it takes to remove the passivant, and a reaction energy is negative where passivation gives energy off. An energy at an edge or at mid-gap has the Fermi level there in Al₀.₂₅Ga₀.₇₅N, and each defect in its lowest held charge. Atoms keep their numbers in the clean stack, added ones follow those, and z runs across the layers. Each near atom is at its periodic image nearest the defect, so a bond may cross the cell's edge. An IAO charge is an atom's charge in our DFT code's intrinsic atomic orbitals.", "band_edges_eV": {"HSE06": {"Al₀.₂₅Ga₀.₇₅N": {"valence": 0.0, "conduction": 3.72}, "amorphous Si₃N₄": {"valence": 0.83, "conduction": 5.27}}, "HISS": {"Al₀.₂₅Ga₀.₇₅N": {"valence": 0.0, "conduction": 4.6}, "amorphous Si₃N₄": {"valence": 0.75, "conduction": 6.03}}, "TASK": {"Al₀.₂₅Ga₀.₇₅N": {"valence": 0.0, "conduction": 3.68}, "amorphous Si₃N₄": {"valence": 0.93, "conduction": 5.44}}, "r²SCAN": {"Al₀.₂₅Ga₀.₇₅N": {"valence": 0.0, "conduction": 2.9}, "amorphous Si₃N₄": {"valence": 0.87, "conduction": 4.43}}, "G₀W₀ from HSE06, in the bulk crystal, on HSE06's scale, with no like correction to the defect's levels": {"known_error": "G₀W₀'s edges aren't shown to be better than the hybrids'. It has no vertex terms or vibrations, its gap of Si is 1.41 eV, or 26% over the 1.12 measured at room temperature, and a start from r²SCAN made seven crystals' gaps 6 to 15% narrower.", "Al₀.₂₅Ga₀.₇₅N": {"valence": -0.83, "conduction": 3.66}}}, "binding_energy_eV": {"against a free H atom": {"at the valence edge": {"HSE06": 4.19, "HISS": 4.65, "r²SCAN": 3.62}, "at mid-gap": {"HSE06": 2.33, "HISS": 2.35, "r²SCAN": 2.17}, "at the conduction edge": {"HSE06": 0.47, "HISS": 0.05, "r²SCAN": 0.72}}, "against interstitial H, as found at one place 5.8 Å into the Al₀.₂₅Ga₀.₇₅N": {"at the valence edge, where HSE06 gives that the charge +1": {"HSE06": 0.16, "r²SCAN": 0.19}, "at mid-gap, where HSE06 gives that the charge +1": {"HSE06": 0.16, "r²SCAN": 0.19}, "at the conduction edge, where HSE06 gives that the charge −1": {"HSE06": -0.76, "r²SCAN": -0.33}}}, "reaction_energy_at_mid-gap_eV": {"exchanging atoms with H₂ molecules": {"HSE06": -0.06, "HISS": -0.09, "r²SCAN": 0.16}}, "effect on the gap of Al₀.₂₅Ga₀.₇₅N": {"bare, it has the charge −1 across the gap, as a fixed charge or an ionised acceptor; with the passivant, it is neutral across the gap": ["HSE06", "HISS", "r²SCAN"]}, "lowest_held_charges_as_the_Fermi_level_rises_through_that_gap": {"bare": {"HSE06": ["−1"], "HISS": ["−1"], "TASK": ["−1"], "r²SCAN": ["−1"]}, "passivated": {"HSE06": ["0"], "HISS": ["0"], "r²SCAN": ["0"]}}, "charge_transition_levels_eV": {"bare": "No deep level was found.", "passivated": "No deep level was found."}, "agreement_of_the_functionals": {"spread_of_the_binding_energy_at_mid-gap": "0.18 eV, or 8% of HSE06's binding energy", "all_give_the_reaction_with_the_elements_one_sign": false, "all_give_one_effect_on_the_gap": true}, "bare_at_mid-gap_in_HSE06": [{"charge": "−1", "net_spin_moment_mu_B": 0, "atoms": [{"atom": "Mg293", "bonds_angstrom": {"N75": 2.029, "N73": 2.038, "N104": 2.04, "N63": 2.055}, "bond_angles_degrees": [107.7, 108.0, 108.0, 109.7, 111.1, 112.1], "iao_charge": 1.63}], "new_bonds_angstrom": {"N63–Mg293": 2.06, "N73–Mg293": 2.04, "N75–Mg293": 2.03, "N104–Mg293": 2.04}, "largest_move_of_a_host_atom_angstrom": {"within 5 Å": 0.1, "beyond": 0.04}, "included_correction_for_periodic_images_eV": 0.1}], "passivated_in_HSE06": [{"charge": "0", "net_spin_moment_mu_B": 0, "atoms": [{"atom": "Mg293", "bonds_angstrom": {"H294": 1.865, "N73": 1.964, "N63": 1.97, "N75": 2.004}, "bond_angles_degrees": [69.7, 104.4, 108.4, 115.0, 118.1, 124.3], "iao_charge": 1.64}, {"atom": "H294", "bonds_angstrom": {"N104": 1.017, "Mg293": 1.865}, "bond_angles_degrees": [121.7], "iao_charge": 0.23}], "new_bonds_angstrom": {"N63–Mg293": 1.97, "N73–Mg293": 1.96, "N75–Mg293": 2.0, "N104–H294": 1.02, "Mg293–H294": 1.86}, "largest_move_of_a_host_atom_angstrom": {"within 5 Å": 0.21, "beyond": 0.05}, "included_correction_for_periodic_images_eV": 0.0, "near_atoms_angstrom": {"Mg293": [-0.06, -0.4, -0.84], "H294": [0.06, 0.4, 0.84], "N104": [-0.04, -0.15, 1.7], "N75": [0.39, 1.55, -1.02], "N73": [-1.97, -0.83, -1.04], "N63": [1.4, -1.7, -1.02], "Ga108": [1.32, -1.53, 2.09], "Ga118": [-1.88, -0.76, 2.09], "Ga90": [-0.94, 2.77, -0.36], "Ga82": [2.14, 1.99, -0.36], "Ga120": [0.44, 1.69, 2.44], "N105": [-0.93, 2.78, 1.61], "Ga60": [0.4, 1.53, -2.96], "N97": [2.17, 2.06, 1.64], "Ga86": [-2.3, -2.6, -0.43], "Al88": [0.85, -3.37, -0.4], "N44": [-0.06, -0.32, -3.54], "Ga58": [-1.9, -0.83, -2.96], "Ga48": [1.35, -1.6, -2.95]}}], "hydrogen's_vibrations_in_r²SCAN": {"charge": "0", "harmonic_modes_of_its_H_with_all_other_atoms_held_per_cm": [616, 1305, 3260], "their_zero_point_energy_eV": {"H": 0.321, "D": 0.227}}, "higher_forms_with_the_passivant": {"charge 0": {"HSE06": [{"eV_higher": 0.03, "net_spin_moment_mu_B": 0, "new_bonds_angstrom": {"N63–Mg293": 2.04, "N73–Mg293": 2.03, "N75–Mg293": 2.16, "N75–H294": 1.02, "N104–Mg293": 2.03}}], "r²SCAN": [{"eV_higher": 0.32, "net_spin_moment_mu_B": 0, "new_bonds_angstrom": {"N63–Mg293": 1.97, "N73–H294": 1.02, "N75–Mg293": 1.96, "N104–Mg293": 2.03, "Mg293–H294": 1.82}}, {"eV_higher": 0.35, "net_spin_moment_mu_B": 0, "new_bonds_angstrom": {"N63–H294": 1.02, "N73–Mg293": 1.96, "N75–Mg293": 1.95, "N104–Mg293": 2.01, "Mg293–H294": 1.83}}, {"eV_higher": 0.8, "net_spin_moment_mu_B": 0, "new_bonds_angstrom": {"N63–Mg293": 2.06, "N73–Mg293": 2.03, "N75–Mg293": 2.03, "N96–H294": 1.03, "N104–Mg293": 2.06}}]}}, "run_times": ["r²SCAN relaxation in our DFT code, 25 runs (292 to 293 atoms): 58 to 549 s each on 16 vCPUs (AMD EPYC, Intel Xeon).", "search of the defect's forms with the learned potential PET-MAD, 6 runs (292 to 293 atoms): 165 to 478 s each on 16 vCPUs (AMD EPYC, Intel Xeon).", "r²SCAN single point with a search for lower states in our DFT code, 4 runs (292 to 293 atoms): 136 to 545 s each on 16 vCPUs (AMD EPYC, Intel Xeon).", "r²SCAN rough single points on the proposed forms in our DFT code, 13 runs (292 to 293 atoms): 68 to 296 s each on 16 vCPUs (AMD EPYC, AMD EPYC 9755, Intel Xeon, Intel Xeon 6975P-C, Intel Xeon Platinum 8259CL).", "r²SCAN relaxation in our DFT code, 18 runs (292 to 293 atoms): 12 to 25 s each on one H100.", "relaxations with a learned potential, and not DFT, 11 runs (292 to 293 atoms): 5 to 16 s each on one shared H100.", "r²SCAN single point with a search for lower states in our DFT code, 2 runs (292 to 293 atoms): 12 to 18 s each on one H100.", "HSE06 relaxation in our DFT code (292 atoms): 342 s on 16 vCPUs (AMD EPYC).", "HSE06 single point with a search for lower states in our DFT code, 4 runs (292 to 293 atoms): 33 to 58 s each on one H200.", "HSE06 relaxation in our DFT code, 4 runs (292 to 293 atoms): 18 to 53 s each on one H100.", "HSE06 single point with a search for lower states in our DFT code, 2 runs (292 to 293 atoms): 39 to 40 s each on one H100.", "HISS single point with a search for lower states in our DFT code, 2 runs (292 to 293 atoms): 55 to 73 s each on one H100.", "HISS single point with a search for lower states in our DFT code (292 atoms): 59 s on one H200.", "TASK single point with a search for lower states in our DFT code (292 atoms): 13 s on one H100.", "TASK single point with a search for lower states in our DFT code (292 atoms): 134 s on 16 vCPUs (AMD EPYC).", "r²SCAN displacements of hydrogen in our DFT code (293 atoms): 346 s on 16 vCPUs (AMD EPYC 9755).", "HSE06 relaxation in our DFT code, 5 runs (293 atoms): 14 to 27 s each on one H200."]}